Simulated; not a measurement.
{"formula": "CaCu4Si2", "space_group": "Cmmm", "property": "optical response and colour of a metal", "method": {"name": "r²SCAN", "program": "dft", "known_error": "In our tests on 21 metals, its reflectance near 633 nm missed the measured one by 4 percentage points in the median, but by 19 to 28 in copper, TiN and AuAl₂, and in an earlier test by 38 in VN."}, "notes": ["The spectrum is that of independent particles, without local fields or spin–orbit coupling. The free electrons' damping isn't calculated, but taken as 0.1 eV. The transitions between bands are smeared by 0.1 eV, and their lifetimes, which would smooth peaks and dips, are left out.", "A reflectance is a flat surface's at normal incidence, and the colour is that of its mirror reflection in daylight. They and ε are means over polarisations. The film is free-standing and has that mean ε, and the sunlight is AM1.5G. The sphere is far smaller than the wavelength, and a value for a range is a mean over photon energy.", "r²SCAN puts the filled d bands of Cu too high, so any transitions from them begin too low, in a true metal by some tenths of an eV.", "The lowest plasmon is taken as the first energy at which ε₁ rises through zero with an ε₂ under 2, or under 5 if that zero is sharp. The strongest peak of energy loss can lie far higher. Over 8 eV ε₁ often grazes zero, so the plasmon can be many eV wide, and another zero could have counted. Its energy hasn't been tested against measurement."], "values": {"unscreened_plasma_energy_of_free_electrons_eV": 6.56, "least_unscreened_plasma_energy_over_polarisations_eV": 6.27, "polarisation_of_plasmon_and_onset": "none, as they are those of the mean ε", "lowest_plasmon_eV": 14.77, "interband_onset_eV": null, "reflectance_percent": {"450 nm": 43, "550 nm": 51, "633 nm": 59, "650 nm": 59}, "permittivity_at_633_nm": {"ε1": -6.7, "ε2": 9.5}, "interband_ε2": {"0.5 eV": 29, "0.75 eV": 23, "1 eV": 16, "1.25 eV": 13, "1.5 eV": 12, "2 eV": 8.6, "3 eV": 10, "5 eV": 8.0}, "plasmonic_quality_−ε1/ε2_at_633_nm": 0.7, "colour_CIELAB": {"L*": 77, "a*": 4, "b*": 9, "C*": 10}, "sunlight_absorbed_by_an_opaque_piece_percent": 35, "daylight_through_a_10_nm_film_percent": 45, "width_of_hyperbolic_range_eV": 0.0, "absorption_of_a_small_sphere_in_water_um2_per_um3": {"400 to 700 nm": 23, "700 to 1350 nm": 7.1}, "mean_interband_ε2_from_800_to_2500_nm": 18}, "structure": {"cell": {"a": 4.04, "b": 12.61, "c": 4.061}, "sites": [["Ca", "2a", 0, 0, 0], ["Cu", "4i", 0, 0.3114, 0], ["Cu", "4j", 0, 0.1905, 0.5], ["Si", "4j", 0, 0.4038, 0.5]], "relaxed_in": "r²SCAN", "starting_structure": "a guess, made by putting other elements into a known structure and scaling its cell"}, "ground_state": {"method": "r²SCAN", "program": "dft", "energy_above_hull_meV_per_atom": 32, "magnetic_order": "none"}, "notes_on_the_results": {"notes": ["The free electrons' plasma energy is 6.56 eV (6.4 along a, 6.9 along b and 6.3 along c). The mean ε₁ first rises through zero at 2.46 eV, but with an ε₂ of 8.4 that is too damped to count as a plasmon. The lowest zero that is sharp, or has little loss, is the plasmon at 14.77 eV.", "Up to 8 eV, the mean ε₂ of the transitions between bands has a local peak of 12 at 2.9 eV. It is already over 1 at 0.3 eV, the lowest energy that is looked at, so no onset is given. A clear window, in which it stays under 1 just above the plasmon, is looked for only where the plasmon lies under 5 eV.", "At 633 nm, by axis, ε is −5.1 + 9.5i along a, −16 + 8.9i along b and 1.1 + 10i along c. Depending on the polarisation, it reflects 55% along a, 80% along b and 40% along c, a contrast of 40 points.", "The absorption of a small sphere of it in water has no strong, clear peak between 0.5 and 5 eV, but rises to 66 μm² per μm³ by 5 eV. The sphere's plasmon needs ε₁ near −3.5 and a small ε₂.", "From 1.82 eV to 3.83 eV, ε₁ is negative for one polarisation and positive for another, and that is the widest of several such stretches. But to count as hyperbolic it has to be larger in size than ε₂ in both, and no such range is 0.05 eV wide. Within that stretch it comes nearest at 2.56 eV, where ε is 1.4 + 8.9i along a, −3.8 + 6.1i along b and 4.8 + 12i along c."]}, "run_times": {"this_property": ["r²SCAN single point with independent-particle optics (7 atoms, 576 k-points, 87 bands, k·p interpolation between the k-points): 51 s on 4 vCPUs (AMD EPYC)."]}}